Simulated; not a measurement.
{"formula": "Cu2BeSiSe4", "space_group": "I-42m", "property": "surface energy and band edges", "of": {"face": "(1 0 1)", "terminations": ["half a plane of Be, with Se at 0.62 Å beneath it as cut", "half a plane of Be, with Se at 0.62 Å beneath it as cut"]}, "method": {"name": "r²SCAN on a slab, with HSE06 for the band edges that are marked so", "program": "dft", "known_error": "In our tests on ten faces, ionisation energies were on average 0.4 eV off in HSE06 and 0.8 in r²SCAN, and up to 1.1 and 1.7 too low (MgO), and seven faces' affinities 0.3 and 0.4 eV off on average, and up to 0.9 and 1.2; the surface energy is untested."}, "notes": ["The cut leaves half of one plane on each side, and a face that ends in a whole plane can have very different values.", "The cut breaks 6.1 Be–Se (2.28 Å) and 6.1 Cu–Se (2.38 Å) bonds per nm², for the two new faces together.", "The slab's two sides end in the same planes, but their atoms may lie differently, so its energy and stress are their means, and any pair of numbers has one for each.", "The slab is bare and stoichiometric. A learned potential (PET-OMat) chose its cut and starting positions, from which r²SCAN relaxed it, with its middle held. A reconstruction may have been missed.", "The remaining notes are on the crystal's structure and ground state.", "Another structure of this formula, one from our own calculations in space group I-4, lies 34 meV per atom below the crystal.", "r²SCAN puts Cu's and Ag's filled d levels too high, so such a compound's gap is typically 0.6 to 1.1 eV too narrow, and can close."], "caution": "Some of these results are doubtful; see the notes after them.", "values": {"mean_surface_energy_J_per_m2": 0.42, "ionisation_energy_eV": [5.24, 5.26], "electron_affinity_eV": [4.25, 4.26], "ionisation_energy_hse06_eV": [5.82, 5.85], "electron_affinity_hse06_eV": [4.12, 4.14], "mean_tensile_surface_stress_averaged_over_directions_N_per_m": -0.2, "outer_atoms_move_out_from_slab_middle_A": [{"Be": -2.09}, {"Be": -2.15}]}, "structure": {"cell": {"a": 5.312, "c": 11.176}, "sites": [["Cu", "4d", 0, 0.5, 0.25], ["Be", "2a", 0, 0, 0], ["Si", "2b", 0, 0, 0.5], ["Se", "8i", 0.247, 0.247, 0.1187]], "relaxed_in": "r²SCAN", "starting_structure": "a calculated one, made by putting other elements into a structure from the Materials Project or the Crystallography Open Database and relaxing it with the learned potential PET-OMat", "slab": {"atoms": 80, "thickness_A": 24.0, "surface_cell": {"a": 6.73, "b": 10.09, "gamma": 104.6}}}, "ground_state": {"method": "r²SCAN", "program": "dft", "energy_above_hull_meV_per_atom": 37, "magnetic_order": "none"}, "notes_on_the_results": {"notes": ["Relaxing forms new Be–Se bonds of 2.36 Å in place of severed ones.", "It moves Be atoms by up to 2.4 Å, so the values are of a face that has rearranged, and may no longer end as it was cut.", "Another cut of this face gives 0.5 J/m²."]}, "run_times": {"this_property": ["The learned potential PET-OMat, first guess at the structure, which DFT may not use (8 atoms): 10 s on 4 vCPUs (AMD EPYC).", "The learned potential PET-OMat, screening and relaxations of candidate slabs, 3 runs (at most 128 atoms): from 45 s (1 face) to 3.9 min (13 faces) on 16 vCPUs, summing to 5.7 min.", "r²SCAN relaxation in a fixed cell, 7 runs (cell with vacuum): from 20 s (32 atoms, 16 k-points, 2 steps) to 1.9 min (80 atoms, 8 k-points, 7 steps) on 16 vCPUs (AMD EPYC), summing to 8.5 min.", "r²SCAN single point, 8 runs (cell with vacuum): from 18 s (48 atoms, 4 k-points) to 73 s (72 atoms, 12 k-points) on 16 vCPUs (AMD EPYC), summing to 5.9 min.", "r²SCAN single point, 5 runs: from 20 s (24 atoms, 9 k-points, cell with vacuum) to 41 s (32 atoms, 16 k-points, cell with vacuum) on 4 vCPUs (AMD EPYC), summing to 2.6 min.", "r²SCAN single point, 3 runs: from 6 s (8 atoms, 80 k-points) to 37 s (8 atoms, 216 k-points) on 4 vCPUs, summing to 66 s.", "r²SCAN single point (48 atoms, 6 k-points, cell with vacuum): 54 s on 16 vCPUs (Intel Xeon).", "r²SCAN single point with band energies, 4 runs (cell with vacuum): from 40 s (32 atoms, 16 k-points, bands at 28 k-points) to 3.4 min (80 atoms, 8 k-points, bands at 18 k-points) on 16 vCPUs (AMD EPYC), summing to 9.9 min.", "r²SCAN single point with band energies, 2 runs (8 atoms, bands at 1 k-point): 8 s (75 k-points) and 9 s (5×5×5 k-mesh) on 4 vCPUs (AMD EPYC).", "HSE06 single point with band energies (8 atoms, 5×5×5 k-mesh, bands at 5 k-points): 23 s on 16 vCPUs (AMD EPYC).", "HSE06 single point, 4 runs (cell with vacuum): from 33 s (24 atoms, 9 k-points) to 6.2 min (48 atoms, 8 k-points) on 16 vCPUs (AMD EPYC), summing to 9.6 min.", "r²SCAN relaxation in a fixed cell (48 atoms, 6 k-points, cell with vacuum, 5 steps): 52 s on 16 vCPUs (AMD EPYC).", "Together these used 11 vCPU-hours.", "These runs were for 4 cuts of its faces together."]}}